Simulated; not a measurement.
{"formula": "VRuSb", "space_group": "F-43m", "property": "point defect", "of": {"defect": "Ru vacancy"}, "method": {"name": "HSE06 supercell at one k-point, with the atoms held where r²SCAN left them after a search in PBEsol, and corrected for its size", "program": "VASP 6.6.1, with our DFT code for the band gap and the permittivities, and pydefect 0.10.1 for the correction"}, "notes": ["Charges from +2 to −2 were calculated, in a supercell of 48 atoms whose images lie 10.4 Å apart. There, at one mean-value k-point, away from Γ, VASP relaxed twelve defect structures with PBEsol, and then, with r²SCAN, the best at each charge that the defect held. A relaxation stops, often at its first step in the second functional, once it is predicted to gain under 4 meV more in the first or 8 meV in the second, and that gain is counted. One that runs out of steps may have up to 50 meV left. The size correction (after Kumagai and Oba) uses a static permittivity of 49."], "caution": "Some of these results are doubtful; see the notes after them.", "values": {"host_band_gap_eV": 1.16, "stable_charges": null, "transition_levels": [{"charges": "+2/+1", "above_valence_band_eV": null, "below_conduction_band_eV": null}, {"charges": "+1/0", "above_valence_band_eV": null, "below_conduction_band_eV": null}]}, "structure": {"cell": {"a": 6.007}, "sites": [["V", "4a", 0, 0, 0], ["Ru", "4c", 0.25, 0.25, 0.25], ["Sb", "4b", 0.5, 0.5, 0.5]], "relaxed_in": "r²SCAN", "starting_structure": "a calculated one from the Materials Project"}, "ground_state": {"method": "r²SCAN", "program": "our DFT code", "energy_above_hull_meV_per_atom": 14, "magnetic_order": "none"}, "notes_on_the_results": {"notes": ["VASP then ran HSE06 on one of the defect's structures and on the perfect cell, with the atoms held. Those are the states that were stable in r²SCAN or might become so, and the hybrid hasn't tested any other charge. The valence-band top is the perfect cell's highest level, moved by r²SCAN's step from its k-point to the true top, and the gap of 1.2 eV is HSE06's by our DFT code. These values leave out spin–orbit coupling, which narrows the ground state's gap by 0.03 eV.", "As the Fermi level rises through the gap, the defect's charge seems to go from +2 to +1, then 0. (+2/+1) isn't settled: at a charge of +1, its electron might trap itself in so polar a crystal, and no distortion that would trap it was calculated. (+1/0) isn't settled: at a charge of +1, its electron might trap itself in so polar a crystal, and no distortion that would trap it was calculated. It isn't known whether the defect can turn negative.", "Counting from the valence-band top, the study from r²SCAN's energies, in the same gap, has (+2/+1) not settled; (+1/0) not settled. Not all of that study's levels are settled.", "At a charge of +2, its 4 nearest V (at first 2.60 Å away) move about 0.05 Å outwards, and its 4 nearest Sb (at first 2.60 Å away) move about 0.2 Å inwards.", "The remaining notes are on the crystal's structure and ground state.", "In r²SCAN, a gap as narrow as this crystal's is often half the real one, or less."], "on_the_method": {"known_error": "This sort of defect wasn't checked systematically, but donors' levels deeper than 0.1 eV were 0.3 eV from measured ones on average, and anion vacancies' 0.5 eV."}}, "run_times": {"this_property": ["Our DFT code, r²SCAN single point (3 atoms, 6×6×6 k-mesh): 3 s on 4 vCPUs (AMD EPYC).", "Our DFT code, HSE06 single point with band energies (3 atoms, 7×7×7 k-mesh, bands at 7 k-points): 32 s on 16 vCPUs (AMD EPYC).", "Our DFT code, r²SCAN single point with band energies (3 atoms, 7×7×7 k-mesh, bands at 4 k-points): 3 s on 4 vCPUs (AMD EPYC).", "Our DFT code, r²SCAN DFPT Γ-point phonons, permittivity and Born charges with their ground state (3 atoms, 432 k-points, further k-points of its own for the field's response): 19 s on 4 vCPUs (AMD EPYC).", "pydefect, finite-size charge corrections, 13 runs: 1 to 3 s each on 4 vCPUs, summing to 17 s.", "Its runs, timed or not, include those on the perfect crystal, and the semilocal search for the defect's structures."]}}